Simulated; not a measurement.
{"formula": "Y6Ge3TeSe2", "space_group": "C2/m", "property": "Bader charges", "method": {"name": "r²SCAN+rVV10, with Bader's analysis of the density", "program": "our DFT code", "known_error": "In our tests on over 100 crystals, our DFT code's and VASP's mean charges of an element differed by 0.01 e in the median, and by about 0.3 e at most, in perchlorates, where our DFT code's match a calculation with all the electrons."}, "notes": ["A Bader charge is not an oxidation state: in a salt it's usually smaller, and in an alloy it also counts how the atoms share the space.", "Our own script averages the atoms' charges, and gives any maximum of the density on a bond between two like atoms of a non-metal or metalloid to those atoms.", "Electrons between the atoms, as in an electride, count as an atom's unless the density has a maximum there.", "The values leave out spin–orbit coupling."], "values": {"mean_charges_e": {"Y": 1.75, "Ge": -2.06, "Te": -1.39, "Se": -1.47}, "mean_basin_volumes_Å3": {"Y": 16.2, "Ge": 34.7, "Te": 39.0, "Se": 33.9}}, "structure": {"cell": {"a": 18.239, "b": 4.152, "c": 8.392, "beta": 103.92}, "sites": [["Y", "4i", 0.1638, 0, 0.0918], ["Y", "4i", 0.1743, 0, 0.5774], ["Y", "4i", 0.4975, 0, 0.7686], ["Ge", "2a", 0, 0, 0], ["Ge", "4i", 0.3345, 0, 0.6681], ["Te", "2c", 0, 0, 0.5], ["Se", "4i", 0.3323, 0, 0.1651]], "relaxed_in": "r²SCAN+rVV10", "starting_structure": "a calculated one from the Alexandria database"}, "ground_state": {"method": "r²SCAN+rVV10", "program": "our DFT code", "energy_above_hull_meV_per_atom": 24, "magnetic_order": "none"}, "run_times": {"this_property": ["Our DFT code, r²SCAN+rVV10 single point with Bader charges (12 atoms, 288 k-points): 20 s on 16 vCPUs (AMD EPYC)."]}}